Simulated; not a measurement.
{"formula": "CsNaHfBr6", "space_group": "P-31c", "property": "relaxed structure and formation energy", "method": {"name": "r²SCAN+rVV10", "program": "dft"}, "notes": ["A learned potential took the relaxation's first steps, and DFT finished it. No distortion of lower symmetry was looked for, except any that an order of spins or orbitals brings, so the crystal may be unstable against one.", "The values with spin–orbit coupling rest on a further run, with no atom moved. All the others leave it out.", "The hull is built from a list of measured and predicted phases of these elements, in the same method. Most of those were relaxed by a learned potential and then loosely by DFT, which in a few left the potential's cell as it was.", "In our tests the cohesive energies of 22 transition metals missed by 0.4 eV per atom on average, and a compound carries its elements' errors in proportion.", "The formation energy is relative to bcc Cs, bcc Na, hcp Hf and solid Br₂.", "Our list of phases has no other structure of this formula, so none was compared.", "The gap of a halide in r²SCAN+rVV10 is typically 25 to 35% too narrow, by our tests.", "With spin–orbit coupling a gap in r²SCAN+rVV10 is usually too narrow, so it needn't be nearer the real one than the gap without."], "structure": {"cell": {"a": 7.206, "c": 15.67}, "sites": [["Cs", "2b", 0, 0, 0], ["Na", "2c", "1/3", "2/3", 0.25], ["Hf", "2d", "2/3", "1/3", 0.25], ["Br", "12i", 0.0306, 0.3807, 0.6526]], "relaxed_in": "r²SCAN+rVV10", "before_relaxation": {"source": "a calculated one from the Alexandria database", "space_group": "P-31c", "cell": {"a": 7.474, "c": 15.702}, "sites": [["Cs", "2b", 0, 0, 0], ["Na", "2c", "1/3", "2/3", 0.25], ["Hf", "2d", "2/3", "1/3", 0.25], ["Br", "12i", 0.0374, 0.3917, 0.6522]]}}, "values": {"formation_energy_eV_per_atom": -1.741, "energy_above_hull_meV_per_atom": 65, "cohesive_energy_eV_per_atom": 3.68, "band_gap_eV": 3.91, "gap_is_direct": true, "least_direct_gap_eV": 3.91, "density_g_per_cm3": 3.84, "volume_Å3_per_atom": 39.15, "magnetic_order": "none", "formation_energy_with_spin_orbit_eV_per_atom": -1.738, "band_gap_with_spin_orbit_eV": 3.78, "least_direct_gap_with_spin_orbit_eV": 3.78, "dimensions_of_bonding": 3, "is_polar": false, "nearest_neighbours_Å": {"Hf–Br": 2.62, "Na–Br": 2.9, "Cs–Br": 3.56}, "neighbours": {"Cs": "6 Br at 3.56 Å [CsBr₆ octahedron, angles 80 to 100°]", "Na": "6 Br at 2.90 Å [NaBr₆ octahedron, angles 77 to 95°]", "Hf": "6 Br at 2.62 Å [HfBr₆ octahedron, angles 87 to 94°]", "Br": "1 Hf at 2.62 Å, 1 Na at 2.90 Å and 1 Cs at 3.56 Å"}, "lowest_mixture_of_other_formulas": [{"formula": "Cs2HfBr6", "space_group": "Fm-3m", "share_of_atoms": 0.5, "formation_energy_eV_per_atom": -1.926, "structure_is_from": "the Materials Project"}, {"formula": "Na2HfBr6", "space_group": "P-31m", "share_of_atoms": 0.5, "formation_energy_eV_per_atom": -1.687, "structure_is_by_analogy": true}], "energy_above_that_mixture_meV_per_atom": 65}, "notes_on_the_results": {"notes": ["Through its 6 Br, Na shares edges with 3 Hf. Through its 6 Br, Hf shares edges with 3 Na. That count leaves out Cs.", "No moments survive from a start with parallel spins.", "The band gap is direct, at M."], "on_the_method": {"known_error": "On compounds with a large volume per atom in our tests, it missed measured formation enthalpies by 0.06 eV per atom and volumes by 1.7% on average. Its competing phases and elements may have used any of our builds. Put on one zero, their energies agreed within 0.13 meV per atom in nine of ten, but about one magnetic run in fifty ended in another state."}}, "run_times": {"relaxation_and_ground_state": ["The learned potential PET-MAD, first guess at the structure, which DFT may not use (18 atoms): 13 s on 4 vCPUs (AMD EPYC).", "r²SCAN+rVV10 single point (18 atoms, 32 k-points, spin-polarised): 10 s on 16 vCPUs (Intel Xeon).", "r²SCAN+rVV10 single point (18 atoms, 12 k-points): 13 s on 4 vCPUs (Intel Xeon).", "r²SCAN+rVV10 relaxation, 2 runs (18 atoms): 11 s (75 k-points, 2 steps) and 18 s (32 k-points, 7 steps) on 16 vCPUs (Intel Xeon).", "r²SCAN+rVV10 single point with band energies, 2 runs (18 atoms, 32 k-points): 9 s (bands at 9 k-points) and 16 s (bands at 29 k-points) on 16 vCPUs (Intel Xeon).", "r²SCAN+rVV10+SOC single point with band energies, 2 runs (18 atoms, 12 k-points): 17 s (with a search for the band edges over many further k-points) and 32 s (bands at 7 k-points) on 16 vCPUs (Intel Xeon).", "Together these used 32 vCPU-minutes."]}}